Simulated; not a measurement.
{"formula": "ZnGa2O4", "space_group": "Fd-3m", "property": "the optical frequencies, with the atoms that move in each", "method": {"name": "lattice dynamics at Γ, starting from the crystal as relaxed in PBE0", "program": "our DFT code", "run_in": "PBE0", "as_run": ["Our DFT code calculated the vibrations at Γ by perturbation theory in PBE0, for the relaxed crystal."], "in_general": "The harmonic frequencies at the zone centre of the primitive cell are calculated in the ground state's own method and magnetic order, for a metal or an insulator. They leave out the longitudinal shift, anharmonicity and the rest of the zone, so they can't show that a crystal is stable. Against 15 or more crystals' measurements, r²SCAN's and HSE06's highest frequency was typically 2 or 3% off, more if soft. Our DFT code gives the force constants, or VASP the forces on displaced atoms, from which our own scripts take them. The scripts impose the crystal's symmetry and the acoustic sum rule, and find the modes."}, "notes": ["Our DFT code calculated the vibrations at Γ by perturbation theory in PBE0, for the relaxed crystal."], "structure": {"origin_choice": 2, "cell": {"a": 8.334}, "sites": [["Zn", "8a", 0.125, 0.125, 0.125], ["Ga", "16d", 0.5, 0.5, 0.5], ["O", "32e", 0.2619, 0.2619, 0.2619]], "relaxed_in": "PBE0", "starting_structure": "a calculated one from the Materials Project"}, "values": {"lowest_optical_vibration_at_Γ_in_cm⁻¹": 135, "highest_vibration_at_Γ_without_the_longitudinal_shift_in_cm⁻¹": 718}, "notes_on_the_results": {"notes": ["Optical vibrations at Γ in cm⁻¹, each with the element that has the largest share of its kinetic energy: 135 (×3, 94% Ga), 176 (×3, 55% Zn), 186 (×3, 95% Zn), 218 (×2, 99% Ga), 328 (×3, 100% O), 330 (×3, 69% Ga), 366 (×2, 100% O), 395 (×3, 65% O), 406 (99% Ga), 421 (×3, 94% O), 462 (×3, 95% O), 557 (×3, 91% O), 558 (×2, 99% O), 614 (×3, 100% O), 701 (99% O), 718 (100% O). In a polar crystal these are the transverse frequencies.", "Each element's frequency in cm⁻¹, if one of its atoms moved in every primitive cell, all in step, with the other atoms held, as a root mean square over sites and directions: Zn 209, Ga 264 and O 486. The root mean square of all the frequencies at Γ, with the three acoustic ones as zero, is 401 cm⁻¹."]}, "run_times": {"this_calculation": ["Our DFT code, PBE0 DFPT Γ-point phonons with their ground state (14 atoms, 4×4×4 k-mesh): 16 min on 16 vCPUs (Intel Xeon)."]}}